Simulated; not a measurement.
{"formula": "Ti5MoN6", "space_group": "C2/m", "property": "dilute substitutional solute", "of": {"solute": "O", "on_the_site_of": "N"}, "method": {"name": "r²SCAN supercell, relaxed in a fixed cell and corrected for its strain", "program": "dft", "known_error": "In pure non-magnetic metals, plain r²SCAN missed 22 measured heats of solution by 0.13 eV on average and up to 0.5, 32 changes of volume by 0.6 Å³ and up to 3.8, with transition metals' the worst, and 18 bindings with a vacancy by 0.07 eV and up to 0.2, and all three heats at saturation were 0.3 to 0.7 eV too high; no compound was checked."}, "notes": ["One atom of O took the place of one of N in a supercell of 96 atoms that repeats every 10.4 Å, and the atoms were relaxed in the fixed cell. Each of two unlike sites was calculated.", "An element's sites are numbered in the order in which the structure lists them."], "structure": {"cell": {"a": 5.202, "b": 9.015, "c": 5.184, "beta": 109.38}, "sites": [["Ti", "2a", 0, 0, 0], ["Ti", "4g", 0, 0.3382, 0], ["Ti", "4h", 0, 0.166, 0.5], ["Mo", "2d", 0, 0.5, 0.5], ["N", "4i", 0.2423, 0, 0.7541], ["N", "8j", 0.2438, 0.1721, 0.2453]], "relaxed_in": "r²SCAN", "starting_structure": "a calculated one from the Alexandria database"}, "values": {"replaces": "N", "site": ["N", "8j", 0.2438, 0.1721, 0.2453], "heat_of_solution_from_its_element_eV": -2.9, "chemical_potential_of_the_replaced_atom_for_that_heat_from_its_element_eV": -1.09, "heat_of_solution_at_saturation_eV": 0.69, "change_of_volume_Å3_per_solute_atom": 1.4}, "ground_state": {"method": "r²SCAN", "program": "dft", "energy_above_hull_meV_per_atom": 34, "magnetic_order": "none"}, "notes_on_the_results": {"notes": ["Its heat of solution on N2 is −2.90 eV, counted from O₂ molecules, so dissolving it gives off heat. By these energies the host lies above a mixture of other phases, and so can't grow in equilibrium. The conditions that those would set stand in for its growth, with a chemical potential, counted from the element at 0 K, of −1.09 eV for N. The heat would be −2.76 eV on N1. At saturation the heat on N2 is 0.69 eV, with chemical potentials, counted from the elements at 0 K, of −3.59 eV for O and −1.09 eV for N, in equilibrium with elemental Mo, solid Mo₅N₆ (structure by analogy), solid TiN from the Materials Project and solid TiO₂ from the Materials Project. That heat depends on how stable solid Mo₅N₆ really is, for which only a predicted structure was used. The higher the heat at saturation, the less dissolves there. The other elements' sites weren't calculated, and may be cheaper. The host lies 34 meV per atom above its competing phases of other formulas, and is taken as level with them for the chemical potentials, which is a convention: setting them by the host and some of those phases could move a heat by many times that much.", "With the O on N2, relaxing moves the nearest atoms: 5 Ti by 0.11 Å outwards on average; 1 Mo by 0.15 Å outwards. The O ends 0.03 Å off the site, and as nearest neighbours has 5 Ti at 2.19 to 2.28 Å and 1 Mo at 2.30 Å. By the cell's stress and the host's bulk modulus, each atom of O would swell the crystal by 1.4 Å³, or 15% of a mean atom's volume. The solute is set against the supercell relaxed without it, which lies 0.09 eV under the undistorted crystal. This state has no moments, and no run started with one on the solute.", "On N1 the O would change the volume by +1.2 Å³, and has 5 Ti at 2.17 to 2.26 Å and 1 Mo at 2.28 Å.", "No site between the atoms was calculated. Each cell was relaxed again after the O had been pushed 0.3 Å off its place, so that no symmetry could hold it. That gained no more than 0.02 eV. A lower form may still have been missed. Zero-point motion and the entropy of vibrations are left out."]}, "run_times": {"this_property": ["Choice of a supercell: 2 s on 16 vCPUs (AMD EPYC).", "r²SCAN single point (12 atoms, 1,440 k-points): 25 s on 4 vCPUs (AMD EPYC).", "r²SCAN single point, 8 runs: from 23 s (12 atoms, 1,440 k-points) to 13 min (96 atoms, 180 k-points) on 16 vCPUs, summing to 37 min.", "r²SCAN relaxation in a fixed cell, 6 runs (96 atoms, 3×3×3 k-mesh): from 86 s (6 steps) to 5.2 min (9 steps) on 16 vCPUs, summing to 18 min.", "Together these used 15 vCPU-hours.", "Its runs, timed or not, include those on the perfect crystal, but not any shared ones behind its elements' energies and its competing phases."]}}